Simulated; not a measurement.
{"formula": "CsTlPb2Br6", "space_group": "R3", "property": "relaxed structure and formation energy", "method": {"name": "r²SCAN+rVV10", "program": "dft"}, "notes": ["A learned potential took the relaxation's first steps, and DFT finished it. No distortion of lower symmetry was looked for, except any that an order of spins or orbitals brings, so the crystal may be unstable against one.", "The values with spin–orbit coupling rest on a further run, with no atom moved. All the others leave it out. In our tests on four compounds of Pb, formation energies lay 0.12 eV per atom below measured enthalpies on average without the coupling, and 0.03 below with it.", "The hull is built from a list of measured and predicted phases of these elements, in the same method. Most of those were relaxed by a learned potential and then loosely by DFT, which in a few left the potential's cell as it was.", "Without spin–orbit coupling, which lowers free atoms of Tl, Pb, Bi and Po, the cohesive energy is too high.", "A label such as Pb1 counts that element's sites, in the structure's order.", "The formation energy is relative to bcc Cs, hcp Tl, fcc Pb and solid Br₂.", "Our list of phases has no other structure of this formula, so none was compared.", "Without spin–orbit coupling, the gap in r²SCAN+rVV10 of a halide of Tl or Pb is typically about 10% too narrow.", "With spin–orbit coupling a gap in r²SCAN+rVV10 is usually too narrow, so it needn't be nearer the real one than the gap without."], "values": {"formation_energy_eV_per_atom": -1.216, "energy_above_hull_meV_per_atom": 51, "cohesive_energy_eV_per_atom": 3.04, "band_gap_eV": 2.61, "gap_is_direct": false, "least_direct_gap_eV": 2.65, "density_g_per_cm3": 5.28, "volume_Å3_per_atom": 38.69, "magnetic_order": "none", "formation_energy_with_spin_orbit_eV_per_atom": -1.142, "band_gap_with_spin_orbit_eV": 1.48, "least_direct_gap_with_spin_orbit_eV": 1.48, "dimensions_of_bonding": 3, "is_polar": true, "nearest_neighbours_Å": {"Pb–Br": 2.98, "Tl–Br": 3.38, "Cs–Br": 3.56}, "neighbours": {"Cs": "9 Br (3 at 3.56, 3 at 3.91 and 3 at 4.36 Å) [3 more Br at 4.73 Å]", "Tl": "6 Br (3 at 3.38 and 3 at 3.39 Å)", "Pb1": "6 Br (3 at 2.98 and 3 at 2.99 Å) [PbBr₆ octahedron, angles 85 to 98°]", "Pb2": "6 Br (3 at 2.98 and 3 at 3.00 Å) [PbBr₆ octahedron, angles 82 to 97°]", "Br1": "2 Pb at 2.98 and 2.99 Å (147° apart), 1 Tl at 3.38 Å and 2 Cs at 3.91 and 4.36 Å", "Br2": "2 Pb at 2.98 and 3.00 Å (156° apart), 1 Tl at 3.39 Å and 1 Cs at 3.56 Å"}, "lowest_mixture_of_other_formulas": [{"formula": "CsPb2Br5", "space_group": "I4/mcm", "share_of_atoms": 0.8, "formation_energy_eV_per_atom": -1.345, "structure_is_from": "the Materials Project"}, {"formula": "TlBr", "space_group": "Pm-3m", "share_of_atoms": 0.2, "formation_energy_eV_per_atom": -0.954, "structure_is_from": "the Materials Project"}], "energy_above_that_mixture_meV_per_atom": 51}, "structure": {"cell": {"a": 8.263, "c": 19.63}, "sites": [["Cs", "3a", 0, 0, 0], ["Tl", "3a", 0, 0, 0.473], ["Pb", "3a", 0, 0, 0.2529], ["Pb", "3a", 0, 0, 0.7581], ["Br", "9b", 0.0112, 0.4043, 0.5113], ["Br", "9b", 0.0186, 0.5805, 0.0143]], "relaxed_in": "r²SCAN+rVV10", "before_relaxation": {"source": "a calculated one from the Alexandria database", "space_group": "R3", "cell": {"a": 8.314, "c": 20.668}, "sites": [["Cs", "3a", 0, 0, 0], ["Tl", "3a", 0, 0, 0.474], ["Pb", "3a", 0, 0, 0.262], ["Pb", "3a", 0, 0, 0.7681], ["Br", "9b", 0.0081, 0.4051, 0.5199], ["Br", "9b", 0.0156, 0.5753, 0.0231]]}}, "notes_on_the_results": {"notes": ["Through its 6 Br, Tl shares a face with 1 Pb, edges with 3 Pb, and corners with 3 Pb. Through its 6 Br, Pb1 shares a face with 1 Tl, and corners with 3 Tl and 6 Pb (Pb–Br–Pb 147 to 156°). Through its 6 Br, Pb2 shares edges with 3 Tl, and corners with 6 Pb (Pb–Br–Pb 147 to 156°). That count leaves out Cs.", "No moments survive from a start with parallel spins.", "The band gap is indirect, from Γ to a point near k = (0.07, 0.02, 0). At their nearest, the two edges' k-points lie 0.07 Å⁻¹ apart. The least direct gap lies at a point near k = (0.03, 0, 0.07). Here k is in the reciprocal axes of the conventional cell."], "on_the_method": {"known_error": "On compounds with a large volume per atom in our tests, it missed measured formation enthalpies by 0.06 eV per atom and volumes by 1.7% on average. Its competing phases and elements may have used any of our builds. Put on one zero, their energies agreed within 0.13 meV per atom in nine of ten, but about one magnetic run in fifty ended in another state."}}, "run_times": {"relaxation_and_ground_state": ["The learned potential PET-MAD, first guess at the structure, which DFT may not use (10 atoms): 18 s on 4 vCPUs (AMD EPYC).", "r²SCAN+rVV10 single point, 2 runs (10 atoms): 9 s (16 k-points) and 19 s (3×3×3 k-mesh, spin-polarised) on 4 vCPUs (Intel Xeon).", "r²SCAN+rVV10 relaxation (10 atoms, 3×3×3 k-mesh, 8 steps): 32 s on 4 vCPUs (Intel Xeon).", "r²SCAN+rVV10 relaxation (10 atoms, 5×5×5 k-mesh, 2 steps): 12 s on 16 vCPUs (Intel Xeon).", "r²SCAN+rVV10 single point with band energies (10 atoms, 3×3×3 k-mesh, bands at 43 k-points): 14 s on 16 vCPUs (Intel Xeon).", "r²SCAN+rVV10 single point with band energies, 3 runs (10 atoms, 3×3×3 k-mesh): from 15 s (bands at 3 k-points) to 19 s (bands at 15 k-points) on 4 vCPUs (Intel Xeon), summing to 52 s.", "r²SCAN+rVV10+SOC single point with band energies, 2 runs (10 atoms, 16 k-points): 14 s (bands at 12 k-points) and 17 s (with a search for the band edges over many further k-points) on 16 vCPUs (Intel Xeon).", "Together these used 24 vCPU-minutes."]}}